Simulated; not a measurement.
{"formula": "C17H9ClO3", "space_group": "P-1", "property": "spin–orbit splittings at the band edges", "method": {"name": "r²SCAN with spin–orbit coupling", "program": "dft", "known_error": "In our tests on 11 semiconductors with no atom heavier than tellurium, r²SCAN's split-off energies were typically 5% under the measured ones (in Carrier and Wei, arXiv:cond-mat/0403409), while its gaps are usually too narrow, and its spin splittings have had only one test against measurement (Sakano et al., arXiv:1205.3005)."}, "notes": ["The bands, and so the gap, were made self-consistent with spin–orbit coupling, with no atom moved.", "The crystal has an inversion, which with time reversal keeps every level twofold, so no band's spins are split.", "Coordinates of k are in the reciprocal axes of the conventional cell.", "The remaining notes are on the crystal's structure and ground state.", "In a crystal of molecules, the gap in r²SCAN+rVV10 was typically 35 to 45% narrower than by G₀W₀ in our tests."], "structure": {"cell": {"a": 8.178, "b": 8.544, "c": 10.671, "alpha": 68.53, "beta": 78.45, "gamma": 68.15}, "sites": [["C", "2i", 0.0251, 0.0719, 0.2507], ["C", "2i", 0.0737, 0.1997, 0.5385], ["C", "2i", 0.0952, 0.8088, 0.4494], ["C", "2i", 0.143, 0.944, 0.3449], ["C", "2i", 0.1416, 0.9401, 0.7358], ["C", "2i", 0.1791, 0.7219, 0.0686], ["C", "2i", 0.1923, 0.0732, 0.6328], ["C", "2i", 0.2113, 0.5604, 0.0573], ["C", "2i", 0.2366, 0.8578, 0.9613], ["C", "2i", 0.2957, 0.8253, 0.8225], ["C", "2i", 0.302, 0.5098, 0.9401], ["C", "2i", 0.3439, 0.3355, 0.9397], ["C", "2i", 0.352, 0.6349, 0.8258], ["C", "2i", 0.3757, 0.0476, 0.6462], ["C", "2i", 0.4322, 0.2872, 0.8274], ["C", "2i", 0.4401, 0.5866, 0.7134], ["C", "2i", 0.4796, 0.4129, 0.7143], ["H", "2i", 0.0635, 0.1755, 0.1691], ["H", "2i", 0.1174, 0.7529, 0.1603], ["H", "2i", 0.1721, 0.459, 0.1411], ["H", "2i", 0.188, 0.7117, 0.523], ["H", "2i", 0.2749, 0.9488, 0.3396], ["H", "2i", 0.3074, 0.2373, 0.028], ["H", "2i", 0.4631, 0.1518, 0.8293], ["H", "2i", 0.4788, 0.6833, 0.6252], ["H", "2i", 0.4531, 0.6241, 0.374], ["O", "2i", 0.2321, 0.9969, 0.971], ["O", "2i", 0.433, 0.9012, 0.7561], ["O", "2i", 0.4719, 0.1308, 0.5793], ["Cl", "2i", 0.1363, 0.3615, 0.4065]], "relaxed_in": "r²SCAN+rVV10", "starting_structure": "a measured one from the Crystallography Open Database"}, "values": {"r²SCAN_gap_without_the_coupling_eV": 2.63, "r²SCAN_gap_with_the_coupling_eV": 2.63, "valence_top_at": "zone-boundary point k = (0.5, 0, 0.5)", "conduction_bottom_at": "zone-boundary point k = (0.5, 0.5, 0.5)", "valence_spin_splitting_meV": 0, "valence_spin_splitting_coefficient_α_eV_Å": 0, "conduction_spin_splitting_meV": 0, "conduction_spin_splitting_coefficient_α_eV_Å": 0}, "ground_state": {"method": "r²SCAN+rVV10", "program": "dft", "energy_above_hull_meV_per_atom": 265, "magnetic_order": "none"}, "notes_on_the_results": {"notes": ["Without the coupling, neither edge is a threefold level that lies clear of the other bands, so no split-off energy is given."]}, "run_times": {"this_property": ["r²SCAN single point, 2 runs (60 atoms): 5 s (18 k-points) and 30 s (75 k-points) on 16 vCPUs.", "r²SCAN single point with band energies, 3 runs (60 atoms, 18 k-points): from 11 s (bands at 30 k-points) to 20 s (bands at 98 k-points) on 16 vCPUs (AMD EPYC), summing to 46 s.", "r²SCAN+SOC single point with band energies (60 atoms, 18 k-points, with a search for the band edges over many further k-points): 28 s on 16 vCPUs (AMD EPYC).", "Together these used 29 vCPU-minutes."]}}